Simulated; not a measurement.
{"formula": "KZnP", "space_group": "P6_3/mmc", "property": "barrier to an atom's migration", "of": {"atom": "P", "mechanism": "interstitial", "path": "the easiest"}, "method": {"name": "r²SCAN in a supercell, on paths from nudged elastic bands in the learned potential PET-MAD", "program": "The DFT code, with UPET 0.3.1 and ASE 3.30 for the paths", "known_error": "For insulators' own interstitials we have compared only four barriers with measurements, and plain r²SCAN was 0.2 to 0.4 eV too low for F in three fluorites, and 0.06 for Ag in AgBr; the highest of those barriers is about 1.0 eV."}, "notes": ["The barrier is the least energy, above the lowest form of one isolated interstitial, at which the hops that were found join into an endless path. The energy to make the interstitial, its binding to other defects, and zero-point motion are left out.", "The supercell has 54 atoms and repeats every 12.2 Å, with the crystal's lattice held. The supercell is neutral, but its interstitial may pass charge to the crystal's bands, and a real one may be charged.", "The potential's own figures, the hops' lengths and the size corrections come from structures that the learned potential PET-MAD relaxed and DFT didn't. The potential was trained on r²SCAN.", "Each energy has its own size correction, for the strain between the defect and its periodic copies, which the potential finds in a cell of 324 atoms.", "For such a defect a potential can be much farther from DFT than for a simple ion in a salt.", "The search follows a limited number of forms and hops, and can miss a lower path.", "Fixed settings of the search for hops, unless a run says otherwise: BFGS relaxes the defect's forms to 0.015 eV/Å or for 150 steps, whichever comes first. Each hop is first relaxed halfway along, in up to 5 of the roomiest ways past the atoms in between. Only hops that may bear on a barrier, and a few more, get a band, by one of those ways. Another way gets one only if its middle lies below that band's top, so a lower way can be missed. A band starts with 5 to 9 images between its ends, and has springs of 1 eV/Å² and the improved tangent. FIRE moves it to 0.3 eV/Å or for 25 steps, and then, with its top image climbing and looser limits for the others, to 0.04 eV/Å or for 80 steps. A band that passes a resting place is split there. A top image that hasn't settled is then moved on its own, by BFGS. A hop is given up if its ends relax to other places, if over 0.12 eV/Å is left on its top image, or if an atom jumps over 2.2 Å between images. In a larger cell BFGS relaxes each form and saddle to 0.01 eV/Å or for 110 steps, with a saddle kept from moving along its unstable mode, or along its band if none is found. It counts as lost there if its fastest atom's distance to one of its 4 nearest neighbours changes by over 0.3 Å. Any band still running 120 minutes into the search is stopped, and so is any relaxation at 180 minutes.", "Fixed settings of the denser bands in PET-MAD: up to 12 hops that still have no saddle, and may decide the easiest path or the barrier that was asked for, get such bands from two starts, and keep the lower. Those have 7 to 35 images between their ends, whatever number the run has set, and springs of 5 eV/Å². FIRE moves them whole for up to 250 steps, and only then do their top images climb, by BFGS. They are given up 220 minutes into the search, and in this potential the search's other two limits on time are 180 minutes longer than usual.", "Fixed settings of DFT's correction of a hop: it takes up to 10 quasi-Newton steps, which start from the potential's force constants and move no atom over 0.2 Å. They end once the next is predicted to change the energy by under 0.02 eV, or 0.06 after the last that is allowed, and that change is added. A saddle whose first forces reach 0.15 eV/Å (rms) is also tested by a step off it, if any step is left.", "The remaining notes are on the crystal's structure and ground state.", "The gap in r²SCAN is typically 20 to 30% too narrow, by our tests."], "values": {"barrier_eV": 1.21, "path_crosses_the_crystal": "in all three directions", "hops_calculated_in_DFT": [{"between": "two like forms of the interstitial", "atoms_move_in_step": false, "atoms_move_by_Å": [3.69, 1.11, 1.11], "saddle_above_the_lowest_form_eV": 1.21}], "neighbours_of_the_atom_that_moves_farthest": {"at_the_limiting_saddle": "2 Zn at 2.53 Å and 2 K at 2.79 Å", "nearest_other_atom_there": "P at 2.69 Å", "nearest_Zn_there_had_they_not_moved": "2.79 Å"}, "size_correction_in_the_barrier_eV": 0.06, "by_the_learned_potential_alone": {"barrier_eV": 1.46, "energies_along_the_limiting_hop_without_size_correction_eV": [0.0, 0.34, 0.79, 1.39, 0.96, 0.71, 0.51, 0.24, 0.01], "limiting_hop_bows_by_Å": 0.0}}, "structure": {"cell": {"a": 4.061, "c": 10.148}, "sites": [["K", "2a", 0, 0, 0], ["Zn", "2c", "1/3", "2/3", 0.25], ["P", "2d", "1/3", "2/3", 0.75]], "relaxed_in": "r²SCAN", "starting_structure": "a measured one from the Crystallography Open Database"}, "ground_state": {"method": "r²SCAN", "program": "dft", "energy_above_hull_meV_per_atom": 0, "magnetic_order": "none"}, "notes_on_the_results": {"notes": ["As the potential relaxes it, without DFT, the interstitial is a pair of P atoms 2.22 Å apart, in place of one on a site of P.", "With the interstitial at rest the supercell has an empty level that is no higher than the top of the crystal's valence band, so the interstitial itself is probably charged.", "The supercell's net moment is 1.0 μB with the interstitial at rest, and 1.0 at the saddle, where the moving P has 0.4. Each was started from one pattern of spins, and other states of the spins or orbitals, which weren't searched, could shift the barrier.", "On the potential's interstitial and saddle, r²SCAN found forces of 0.11 eV/Å (rms). Relaxing them in r²SCAN moved atoms by up to 0.14 Å. That took 2 steps for the interstitial and 1 step for the saddle.", "Of 3 candidate hops, the potential has a finished band for each. With no correction for the cell's size, it has the limiting hop's top at 1.39 eV. The lowest hop that this calculation left to the potential is one in which 3 atoms move, but not in step, by 4.06, 1.11 and 1.11 Å, with its top at 1.90 eV.", "In the supercell the potential has 1.39 eV for the saddle that limits its own easiest path, and on the same structures, with no atom moved, a second potential, PET-OMat, has 1.26 eV."]}, "run_times": {"this_property": ["The learned potential PET-MAD, relaxations and nudged elastic bands for an interstitial's hops, then single points of the smaller cell in PET-OMat (55 atoms, at least 3 paths, minima and saddles relaxed again with 325 atoms): 17 min on 16 vCPUs (Intel Xeon).", "The learned potential PET-MAD, finite-difference Hessian to precondition DFT's steps, 2 runs (55 atoms): 47 to 51 s each on 4 vCPUs (AMD EPYC).", "r²SCAN single point, 5 runs (55 atoms, 1 k-point, spin-polarised): 59 s to 1.7 min each on 4 vCPUs (Intel Xeon), summing to 6.0 min.", "Together these used 5.1 vCPU-hours."]}}